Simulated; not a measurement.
{"formula": "K3GdI6", "space_group": "C2", "property": "effective masses", "method": {"name": "r²SCAN+rVV10 without spin–orbit coupling or phonons, as the bare bands' conductivity masses, averaged over each edge's carriers at 300 K", "program": "The DFT code and BoltzTraP2 26.3.1"}, "notes": ["A carrier's mass is the harmonic mean over directions.", "The distance to the next band is the least at one k-point, among the states within 0.1 eV of the edge.", "A density-of-states mass is that of one band with both spins which would hold as many carriers.", "Spin–orbit coupling on its heavy atoms can change the masses markedly.", "The moments are held in their order, which a real crystal may have lost at 300 K. Another order, even of nearly the same energy, can halve or double a heavy mass.", "Values are capped at 50 mₑ. A heavier mass is only rough, and the interpolation's noise can make it far too light.", "Coordinates of k are in the reciprocal axes of the conventional cell.", "The remaining notes are on the crystal's structure and ground state.", "The gap of a halide in r²SCAN+rVV10 is typically 25 to 35% too narrow, by our tests.", "With spin–orbit coupling a gap in r²SCAN+rVV10 is usually too narrow, so it needn't be nearer the real one than the gap without.", "r²SCAN+rVV10 can choose the wrong magnetic order, or give one to a crystal that really has none."], "caution": "Some of these results are doubtful; see the notes after them.", "values": {"electron_mass_mₑ": "over 50", "electron_masses_by_direction_mₑ": {"at 12° from [101]": "over 50", "along b": "over 50", "at 14° from [10−1]": "over 50"}, "electron_density_of_states_mass_mₑ": 26, "effective_density_of_conduction_states_at_300_K_per_cm3": 3.3e+21, "conduction_bottom_at": "zone-boundary point k = (0.5, 0.5, −0.5)", "distance_to_the_next_conduction_band_of_its_spin_eV": 0.04, "distance_to_the_conduction_bottom_of_the_other_spin_eV": 0.89, "hole_mass_mₑ": 2.5, "hole_masses_by_direction_mₑ": {"at 3° from the normal to the ab plane": 1.2, "at 3° from a": 4.3, "along b": 6.9}, "hole_density_of_states_mass_mₑ": 2.1, "effective_density_of_valence_states_at_300_K_per_cm3": 7.8e+19, "valence_top_at": "Γ", "distance_to_the_next_valence_band_of_its_spin_eV": 0.02, "distance_to_the_valence_top_of_the_other_spin_eV": 0.07}, "structure": {"cell": {"a": 8.472, "b": 14.386, "c": 8.153, "beta": 111.08}, "sites": [["K", "2a", 0, 0, 0], ["K", "2a", 0, 0.329, 0], ["K", "2b", 0, 0.8458, 0.5], ["Gd", "2a", 0, 0.6628, 0], ["I", "4c", 0.2109, 0.6625, 0.7628], ["I", "4c", 0.2326, 0.8122, 0.2353], ["I", "4c", 0.2315, 0.5147, 0.2396]], "relaxed_in": "r²SCAN+rVV10", "starting_structure": "a calculated one, made by putting other elements into a structure from the Materials Project or the Crystallography Open Database and relaxing it with the learned potential PET-OMat"}, "ground_state": {"method": "r²SCAN+rVV10", "program": "dft", "energy_above_hull_meV_per_atom": 40, "magnetic_order": "ferromagnetic", "kind_of_order_is_decided_in_this_method": false}, "notes_on_the_results": {"notes": ["Electrons, whose edge lies at the zone-boundary point k = (0.5, 0.5, −0.5): 2700 mₑ at 12° from [101], 3000 along b and 4100 at 14° from [10−1], with a harmonic mean of 3200. Their density-of-states mass, that of one band with both spins which would hold as many carriers as all their valleys do, is 26.0 mₑ. At the edge's own wavevector, the next band of its spin lies 0.05 eV higher. Among the states within 0.1 eV of the edge, that vertical distance falls to about 0.04 eV. The other spin's edge lies about 0.89 eV higher.", "HSE06 puts the conduction bottom at zone-boundary point k = (0, 1, 0), so the electrons' masses may differ from these.", "The conduction bottom is probably gadolinium's empty 4f level, as it chiefly was in 161 of the 162 similar crystals with such heavy electrons whose edges we analysed. The electrons' masses then depend strongly on where that level falls, and in one repeat a second code's was nearly three times as heavy.", "A check of the slopes at some points suggests that the interpolation makes the electrons about 8% too heavy.", "The remaining notes are on the crystal's structure and ground state.", "The magnetic order is undecided, since the lowest states are too close to rank with confidence. The spins lie 8.2 Å or more apart and hardly couple, so they would be paramagnetic at all but the lowest temperatures."], "on_the_method": {"known_error": "We have no test on magnets or on bands as narrow as its electrons', whose masses depend strongly on the functional, and whose real carriers often hop as small polarons."}}, "run_times": {"this_property": ["r²SCAN+rVV10 single point with band energies, 7 runs (10 atoms, 96 k-points, spin-polarised): from 12 s (bands at 1 k-point) to 2.8 min (bands at 320 k-points) on 16 vCPUs, summing to 12 min.", "BoltzTraP2, band interpolation and Boltzmann transport (10 atoms, 20 bands, 409 irreducible k-points): 19 s on 4 vCPUs (AMD EPYC).", "Together these used 3.1 vCPU-hours."]}}